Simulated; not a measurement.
{"material": "amorphous La₃₆Hf₃₅Ta₂₉ oxide", "family": "amorphous high-κ oxides", "design": {"base": "Ta", "second": "Hf", "second_percent": 35, "third": "La", "third_percent": 36, "fourth": null, "fourth_percent": 0, "nitrogen": 0}, "nominal_atomic_percent": {"Hf": 11.8, "La": 12.14, "O": 66.27, "Ta": 9.78}, "method": "One cell of this glass, which learned potentials quenched from the melt and DFT then relaxed. One cell's values scatter about the glass's. Springs kept the hot anions from pairing. So fast a quench leaves more disorder than a real glass has, and the composition may really crystallise or unmix. VASP then calculated the cells in r²SCAN+rVV10 at one k-point, without spin. A cell counts as relaxed if no force is over 0.15 eV/Å. A learned potential proposes how the ions follow a strain or a field, and directions in which it slides are pinned. That can leave one cell's modulus a fifth too high. The moduli are Voigt's averages, an upper bound. Neighbours are counted within 1.32 times the cation's usual distance to its three nearest anions, and their means are over the cations. The mean bond length averages each kind of bond's median. The formation energy is from the elements' crystals and molecules, whose runs had their own cutoff and k-meshes, with no correction. The electrons' responses are plain r²SCAN's. The spectrum is of independent electrons on a finer mesh, with the empty bands raised by HSE06's shift. Tauc's line is fitted where α is 30,000 to 200,000 per cm, and no gap is given where it ends well below the cells' lowest transitions. The index is at 633 nm, from ε∞ in a finite field, with that spectrum's dispersion.", "check_against_measurements": {"summary": "Against measurements on dense films and bulk glasses of oxides and oxynitrides, this method's mean error, and its root-mean-square error in a change, were: density 1% low and 5% (45 cases); Young's modulus 18% low and 21% (29 cases); index 1% high and 3% (34 cases); dielectric constant κ 3% low and 37% (76 cases); Tauc gap 13% low and 23% (31 cases, and 1 with no value). Over amorphous materials of all sorts, they were 1% high and 2% for 50 bond lengths, and 1% high and 13% for 53 coordination numbers. No formation energy or thermal conductivity was compared.", "properties": {"density": {"bar": "met", "least_change_taken_as_resolved": "12%"}, "Young's modulus": {"bar": "missed, with an error in a change of 21% (23% among films), against a bar of 11% and 64% for predicting no change", "least_change_taken_as_resolved": "26%"}, "refractive index": {"bar": "missed, with an error in a change of 4.1% among films, against a bar of 3.5% and 19% for predicting no change", "least_change_taken_as_resolved": "7%"}, "dielectric constant κ": {"bar": "missed, with an error in a change of 37% (45% among films), against a bar of 15% and 90% for predicting no change", "least_change_taken_as_resolved": "57%"}, "Tauc gap": {"bar": "missed, with an error in a change of 23%, against a bar of 9% and 39% for predicting no change", "least_change_taken_as_resolved": "26%"}, "mean bond length": {"bar": "missed, with an error in a change of 2.7% among films, against a bar of 2% and 22% for predicting no change", "least_change_taken_as_resolved": "4%"}, "mean coordination number": {"bar": "missed, with an error in a change of 13% (15% among films), against a bar of 10% and 69% for predicting no change", "least_change_taken_as_resolved": "17%"}}}, "known_limit": "In the comparison with measurements, five of nine films with much La or Zr had a calculated κ of 1.6 to 1.8 times the measured one, though two of LaLuO₃ had a third too little. So a rise in κ that comes from adding either may not be real.", "atoms_in_the_cell": {"Hf": 11, "La": 12, "O": 65, "Ta": 10}, "density_g_per_cm3": 7.856, "youngs_modulus_gpa": 103.25, "mean_coordination": 6.545, "mean_bond_length_angstrom": 2.235, "formation_energy_ev_per_atom": -3.536, "bulk_modulus_gpa": 103.95, "shear_modulus_gpa": 38.686, "failures": [], "structure_from_the_learned_potential": {"cubic_cell_side_angstrom": 11.139, "positions_angstrom": {"Hf": [[10.069, 6.508, 4.419], [0.178, 6.275, 7.482], [8.903, 3.508, 3.56], [3.821, 4.855, 7.843], [2.542, 6.015, 4.639], [4.625, 10.079, 3.694], [0.382, 10.957, 0.024], [0.601, 3.138, 5.738], [5.609, 1.522, 1.82], [8.672, 1.929, 0.779], [0.883, 3.913, 2.169]], "La": [[3.989, 2.871, 4.56], [6.164, 2.977, 9.776], [7.609, 6.109, 8.211], [7.264, 9.736, 10.405], [6.548, 6.028, 4.195], [1.647, 7.934, 1.598], [10.357, 3.538, 9.495], [1.004, 9.166, 5.601], [9.291, 9.205, 2.316], [2.415, 8.262, 9.173], [7.689, 9.293, 5.743], [4.413, 0.226, 7.275]], "O": [[0.856, 3.78, 0.107], [0.806, 1.64, 9.92], [9.992, 10.176, 6.345], [5.481, 4.391, 0.241], [3.0, 1.144, 9.101], [8.295, 1.007, 6.536], [0.817, 7.183, 10.669], [2.052, 1.83, 6.58], [4.253, 8.75, 7.682], [3.964, 9.04, 2.058], [6.082, 11.022, 2.843], [2.88, 3.756, 1.375], [8.965, 1.163, 9.621], [10.095, 9.239, 11.031], [2.314, 4.276, 5.608], [1.52, 2.453, 3.584], [9.468, 6.483, 6.367], [5.498, 8.145, 4.11], [8.663, 10.835, 4.012], [11.038, 8.113, 3.572], [5.297, 9.918, 5.68], [6.517, 7.382, 6.468], [7.005, 8.792, 1.39], [7.591, 3.675, 7.863], [0.046, 4.17, 7.281], [3.212, 3.701, 9.473], [8.601, 5.418, 3.409], [2.102, 10.379, 7.454], [3.748, 0.933, 2.812], [6.201, 1.291, 8.114], [8.199, 7.611, 9.912], [8.412, 3.501, 10.7], [11.048, 10.716, 8.947], [8.13, 9.923, 8.207], [1.589, 5.755, 2.806], [7.64, 2.31, 2.44], [0.333, 0.272, 4.413], [9.902, 2.429, 4.952], [10.776, 1.481, 7.22], [1.845, 9.676, 10.885], [1.606, 1.277, 1.12], [2.68, 10.538, 4.314], [8.455, 7.862, 4.183], [10.108, 3.094, 1.94], [4.156, 5.274, 3.635], [5.531, 1.389, 5.464], [9.818, 6.912, 1.237], [6.857, 1.083, 0.236], [4.977, 3.422, 6.864], [10.88, 4.485, 4.136], [9.791, 0.319, 1.06], [5.251, 8.489, 10.586], [0.773, 6.617, 5.524], [5.402, 5.48, 8.723], [5.987, 6.282, 1.957], [3.691, 6.626, 0.934], [5.252, 3.311, 2.665], [7.336, 3.557, 5.042], [4.26, 1.851, 0.212], [2.16, 6.021, 8.109], [0.86, 10.252, 2.094], [10.063, 5.908, 9.151], [3.024, 8.011, 4.971], [4.203, 6.095, 6.137], [0.553, 8.178, 7.783]], "Ta": [[1.384, 0.82, 8.121], [9.776, 0.547, 5.168], [1.794, 0.548, 2.978], [9.389, 0.173, 8.142], [6.76, 2.49, 6.558], [2.551, 2.539, 10.792], [10.042, 7.35, 10.639], [4.691, 7.972, 6.062], [5.294, 7.943, 1.217], [4.444, 4.918, 1.611]]}}, "structure_relaxed_by_dft": {"cubic_cell_side_angstrom": 11.106, "positions_angstrom": {"Hf": [[10.045, 6.482, 4.376], [0.161, 6.287, 7.46], [8.876, 3.464, 3.539], [3.766, 4.81, 7.762], [2.513, 5.993, 4.632], [4.692, 10.132, 3.716], [0.398, 10.937, 0.067], [0.597, 3.113, 5.732], [5.623, 1.548, 1.801], [8.657, 1.924, 0.733], [0.875, 3.879, 2.148]], "La": [[3.975, 2.878, 4.546], [6.075, 2.954, 9.707], [7.575, 6.041, 8.221], [7.101, 9.77, 10.325], [6.531, 5.967, 4.168], [1.605, 7.904, 1.598], [10.332, 3.531, 9.438], [1.031, 9.139, 5.581], [9.214, 9.185, 2.294], [2.439, 8.251, 9.153], [7.778, 9.137, 5.821], [4.34, 0.206, 7.165]], "O": [[0.858, 3.796, 0.086], [0.814, 1.637, 9.931], [10.007, 10.159, 6.375], [5.478, 4.383, 0.221], [3.016, 1.122, 9.1], [8.28, 1.005, 6.531], [0.809, 7.177, 10.618], [2.064, 1.822, 6.581], [4.222, 8.749, 7.596], [3.938, 9.075, 2.118], [6.121, 10.984, 2.749], [2.873, 3.75, 1.375], [8.955, 1.148, 9.66], [10.096, 9.226, 11.041], [2.316, 4.269, 5.65], [1.54, 2.458, 3.62], [9.412, 6.521, 6.333], [5.456, 8.112, 4.069], [8.607, 10.742, 4.041], [10.997, 8.112, 3.561], [5.439, 9.854, 5.674], [6.49, 7.271, 6.446], [6.96, 8.778, 1.326], [7.546, 3.619, 7.81], [0.024, 4.185, 7.247], [3.182, 3.695, 9.421], [8.579, 5.37, 3.376], [2.08, 10.334, 7.459], [3.786, 0.937, 2.797], [6.148, 1.218, 8.062], [8.161, 7.613, 9.882], [8.379, 3.503, 10.624], [11.026, 10.695, 8.965], [8.126, 9.889, 8.214], [1.538, 5.726, 2.807], [7.613, 2.301, 2.395], [0.346, 0.25, 4.389], [9.882, 2.388, 4.926], [10.743, 1.505, 7.244], [1.856, 9.663, 10.86], [1.603, 1.327, 1.17], [2.78, 10.631, 4.462], [8.416, 7.796, 4.127], [10.08, 3.082, 1.907], [4.111, 5.264, 3.611], [5.516, 1.332, 5.365], [9.791, 6.893, 1.253], [6.833, 1.072, 0.198], [4.944, 3.344, 6.827], [10.841, 4.449, 4.142], [9.789, 0.333, 1.113], [5.112, 8.543, 10.569], [0.752, 6.617, 5.506], [5.36, 5.411, 8.654], [5.946, 6.285, 1.945], [3.65, 6.633, 0.942], [5.265, 3.348, 2.661], [7.3, 3.509, 4.995], [4.261, 1.86, 0.219], [2.145, 6.032, 8.056], [0.944, 10.217, 2.123], [10.019, 5.899, 9.126], [3.001, 7.977, 4.926], [4.188, 6.054, 6.082], [0.521, 8.183, 7.77]], "Ta": [[1.389, 0.817, 8.133], [9.748, 0.512, 5.151], [1.839, 0.554, 3.013], [9.378, 0.185, 8.152], [6.745, 2.416, 6.511], [2.545, 2.54, 10.769], [9.993, 7.347, 10.612], [4.695, 7.937, 5.987], [5.218, 7.962, 1.24], [4.44, 4.913, 1.598]]}}, "run_times": ["melt and quench on the learned potential PET-MAD-S 1.6 (with VASP's single points, to correct its pressure), 6 runs (98 to 101 atoms): 7,842 to 12,665 s each on 4 vCPUs (AMD EPYC).", "r²SCAN+rVV10 relaxation in VASP, 6 runs (98 to 101 atoms): 483 to 2,988 s each on 16 vCPUs (AMD EPYC, Intel Xeon).", "r²SCAN response to a field in VASP, 4 runs (100 to 101 atoms): 2,156 to 4,226 s each on 16 vCPUs (AMD EPYC, Intel Xeon).", "r²SCAN+rVV10 force constants in VASP, 4 runs (100 to 101 atoms): 854 to 1,765 s each on 16 vCPUs (AMD EPYC, Intel Xeon).", "r²SCAN+rVV10 elastic constants in VASP, 6 runs (98 to 101 atoms): 1,495 to 2,175 s each on 16 vCPUs (AMD EPYC, Intel Xeon).", "HSE06 levels in VASP, 4 runs (100 to 101 atoms): 457 to 743 s each on 16 vCPUs (AMD EPYC).", "r²SCAN optical spectrum in VASP, 4 runs (100 to 101 atoms): 823 to 1,251 s each on 16 vCPUs (AMD EPYC, Intel Xeon).", "r²SCAN response to a field in VASP (again, by damped steps, as the Born charges had missed their sum rule) (100 atoms): 4,580 s on 16 vCPUs (AMD EPYC)."]}